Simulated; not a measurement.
{"formula": "LaRh3Si2", "space_group": "Imma", "property": "vacancy", "of": {"defect": "Si vacancy", "charge": 0}, "method": {"name": "r²SCAN supercell, relaxed in a fixed cell", "program": "our DFT code", "known_error": "In 25 pure metals the vacancy's energy was 0.3 eV from the measured one on average and up to 1.1 eV off; no alloy or metallic compound was checked, and of magnetic compounds only two oxides, whose O vacancies were 0.3 and 0.9 eV too high."}, "notes": ["It is in a supercell of 60 atoms that repeats every 9.8 Å.", "In the compound the chemical potential of Si is at most its element's, and wherever it is lower, the vacancy costs less by as much."], "structure": {"cell": {"a": 7.143, "b": 9.804, "c": 5.628}, "sites": [["La", "4e", 0, 0.25, 0.7096], ["Rh", "4c", 0.25, 0.25, 0.25], ["Rh", "8f", 0.2837, 0, 0], ["Si", "8h", 0, 0.0776, 0.1975]], "relaxed_in": "r²SCAN", "starting_structure": "a calculated one from the Materials Project"}, "values": {"formation_energy_with_its_atom_put_in_its_element_eV": 3.25, "the_same_with_no_atom_moved_eV": 3.61, "element_as": "Si (space group Fd-3m)", "change_of_net_moment_muB": 0.0}, "ground_state": {"method": "r²SCAN", "program": "our DFT code", "energy_above_hull_meV_per_atom": 0, "magnetic_order": "none"}, "notes_on_the_results": {"notes": ["Relaxing moves the nearest atoms: 6 Rh by between 0.03 Å inwards and 0.08 Å outwards; 1 Si by 0.04 Å outwards.", "A learned potential (PET-OMat) gave DFT its first guess, and found no other low minimum by pushing the atoms around this vacancy.", "The remaining notes are on the crystal's structure and ground state.", "An estimate puts this formula's other structure higher. It rests on a stored DFT result in ABINIT's r²SCAN, shifted by a fit to the scale of our DFT code's r²SCAN. Only the shift depends on a structure that a learned potential relaxed."]}, "run_times": {"this_property": ["The learned potential PET-OMat, relaxations of a supercell with a vacancy (59 atoms, 1 defect position): 39 s on 16 vCPUs (AMD EPYC).", "Our DFT code, r²SCAN relaxation in a fixed cell, 2 runs (18 k-points, 5 steps): 56 s (60 atoms) and 59 s (59 atoms) on 16 vCPUs (AMD EPYC).", "Our DFT code, r²SCAN single point, 5 runs: from 22 s (12 atoms, 800 k-points) to 5.0 min (59 atoms, 160 k-points) on 16 vCPUs (AMD EPYC), summing to 9.3 min.", "Our DFT code, r²SCAN single point (12 atoms, 90 k-points): 22 s on 4 vCPUs (AMD EPYC).", "Together these used 3.2 vCPU-hours.", "Its runs, timed or not, include those on the perfect crystal, but not any shared ones behind its element's energy."]}}